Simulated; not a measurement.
{"formula": "TiGeSe4", "space_group": "Cmc2_1", "property": "large polarons", "method": {"name": "r²SCAN+rVV10, by Fröhlich's model and Feynman's solution of it, from the band masses, the Born charges and the vibrations at Γ, with the response to a field in r²SCAN", "program": "dft", "known_error": "In our tests on six simple semiconductors and halides, the electrons' coupling lay within 20% of the value that follows from measurements in five (listed by Devreese, arXiv:cond-mat/0004497) and was half of it in CuCl (whose measured phonon we took from memory), and holes, edges of d or f bands and compounds of Pb, Bi or Po weren't tested."}, "notes": ["Spin–orbit coupling is left out. Where an edge is made of the levels of Se, other than s levels, it can change that carrier's mass severalfold, and the other values change with the mass.", "Masses are in electron masses, at the polar phonons' energy from each band edge, and α is the Fröhlich coupling. The model leaves out short-range forces, which can trap a carrier whatever its α.", "Here k is in the reciprocal vectors of the cell that is given."], "caution": "Some of these results are doubtful; see the notes after them.", "values": {"electron_frohlich_coupling": 0.437, "electron_polaron_binding_meV": 11, "electron_polaron_mass_m_e": 0.76, "hole_frohlich_coupling": 0.408, "hole_polaron_binding_meV": 9.9, "hole_polaron_mass_m_e": 0.59, "mean_longitudinal_polar_phonon_meV": 24}, "structure": {"cell": {"a": 3.61, "b": 14.987, "c": 10.16}, "sites": [["Ti", "4a", 0, 0.1541, 0], ["Ge", "4a", 0, 0.2756, 0.1943], ["Se", "4a", 0, 0.1175, 0.7303], ["Se", "4a", 0, 0.2277, 0.4255], ["Se", "4a", 0, 0.3993, 0.6758], ["Se", "4a", 0, 0.4727, 0.4744]], "relaxed_in": "r²SCAN+rVV10", "starting_structure": "a calculated one from the Alexandria database"}, "ground_state": {"method": "r²SCAN+rVV10", "program": "dft", "energy_above_hull_meV_per_atom": 49, "magnetic_order": "none"}, "notes_on_the_results": {"notes": ["ε∞ is 10.78 and ε₀ is 14.2, and 1/ε∞ − 1/ε₀, as a mean over directions, is 0.0207. The longitudinal polar modes that screen most lie between 13 and 34 meV.", "Electrons, at a point near k = (0, 0, 0.42): the conductivity mass is 0.69, and α uses ⟨√m⟩² = 0.81, over 2 bands. Summed over the polar modes, α is 0.44, and with a mean phonon of 24 meV the length √(ħ/2mω) is 14.0 Å. The polaron is bound by 10.6 meV, and its mass is 0.76. With the band's anisotropy, the coupling is taken to add to the polaron's mass as α = 0.55 would in a round band. By direction and band, the masses run from about 0.36 to 2.1 or more, so one mass stands for them only roughly. Another valley at the zone-boundary point k = (0, 1, 0), 0.08 eV further from the gap, is left out.", "Holes, at the zone-boundary point k = (0, 1, 0): the conductivity mass is 0.55, and α uses ⟨√m⟩² = 0.62. Summed over the polar modes, α is 0.41, and with a mean phonon of 24 meV the length √(ħ/2mω) is 15.9 Å. The polaron is bound by 9.9 meV, and its mass is 0.59. With the band's anisotropy, the coupling is taken to add to the polaron's mass as α = 0.47 would in a round band. By direction and band, the masses run from about 0.27 to 1.3 or more, so one mass stands for them only roughly.", "With so narrow a calculated gap, ε∞ and a light band's mass can be far off, and the polarons' values with them.", "The remaining notes are on the crystal's structure and ground state.", "In r²SCAN+rVV10, a gap as narrow as this crystal's is often half the real one, or less."]}, "run_times": {"this_property": ["r²SCAN+rVV10 finite-difference Γ-point phonons with their ground state (12 atoms, 144 k-points): 6.0 min on 16 vCPUs (Intel Xeon).", "r²SCAN DFPT permittivity and Born charges with their ground state (12 atoms, 144 k-points, further k-points of its own for the field's response): 2.3 min on 16 vCPUs (Intel Xeon).", "r²SCAN+rVV10 single point with band energies, 2 runs (12 atoms, 120 k-points): 28 s (bands at 56 k-points) and 33 s (bands at 106 k-points) on 16 vCPUs (Intel Xeon).", "r²SCAN+rVV10 single point with band energies, 3 runs (12 atoms, 120 k-points): from 42 s (bands at 1 k-point) to 46 s (bands at 4 k-points) on 4 vCPUs (Intel Xeon), summing to 2.2 min.", "Together these used 2.6 vCPU-hours."]}}